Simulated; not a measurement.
{"formula": "BiRhBr6", "space_group": "C2", "property": "relaxed structure and formation energy", "method": {"name": "r²SCAN+rVV10", "program": "dft", "known_error": "On layered crystals in our tests, it missed measured formation enthalpies by 0.08 eV per atom and volumes by 1.9% on average. Its competing phases and elements may have used any of our builds. Put on one zero, their energies agreed within 0.13 meV per atom in nine of ten, but about one magnetic run in fifty ended in another state."}, "notes": ["A learned potential took the relaxation's first steps, and DFT finished it. No distortion of lower symmetry was looked for, except any that an order of spins or orbitals brings, so the crystal may be unstable against one.", "The values with spin–orbit coupling rest on a further run, with no atom moved. All the others leave it out. In our tests on four compounds of Pb, formation energies lay 0.12 eV per atom below measured enthalpies on average without the coupling, and 0.03 below with it.", "The hull is built from a list of measured and predicted phases of these elements, in the same method. Most of those were relaxed by a learned potential and then loosely by DFT, which in a few left the potential's cell as it was.", "In our tests the cohesive energies of 22 transition metals missed by 0.4 eV per atom on average, and a compound carries its elements' errors in proportion.", "Without spin–orbit coupling, which lowers free atoms of Tl, Pb, Bi and Po, the cohesive energy is too high.", "A label such as Br1 counts that element's sites, in the structure's order.", "Through its 6 Br, Bi shares edges with 3 Rh. Through its 6 Br, Rh shares edges with 3 Bi.", "Our list of phases has no other structure of this formula, so none was compared.", "In our tests on compounds of Rh, Ir, Pd, Pt or Au with oxygen or a halogen, the gap in r²SCAN+rVV10 was typically 30 to 50% narrower than HSE06's, which may itself be too wide."], "structure": {"cell": {"a": 6.79, "b": 11.78, "c": 6.545, "beta": 109.93}, "sites": [["Bi", "2a", 0, 0, 0], ["Rh", "2a", 0, 0.6676, 0], ["Br", "4c", 0.2206, 0.6717, 0.7629], ["Br", "4c", 0.2311, 0.8125, 0.249], ["Br", "4c", 0.2219, 0.5182, 0.2453]], "relaxed_in": "r²SCAN+rVV10", "before_relaxation": {"source": "a calculated one from the Open Quantum Materials Database", "space_group": "C2", "cell": {"a": 6.982, "b": 12.083, "c": 6.966, "beta": 110.1}, "sites": [["Bi", "2a", 0, 0, 0], ["Rh", "2a", 0, 0.6667, 0], ["Br", "4c", 0.214, 0.666, 0.7742], ["Br", "4c", 0.2201, 0.812, 0.2314], ["Br", "4c", 0.2258, 0.5226, 0.2302]]}}, "values": {"formation_energy_eV_per_atom": -0.656, "energy_above_hull_meV_per_atom": 32, "cohesive_energy_eV_per_atom": 2.81, "band_gap_eV": 1.37, "gap_is_direct": false, "least_direct_gap_eV": 1.57, "density_g_per_cm3": 5.34, "volume_Å3_per_atom": 30.76, "magnetic_order": "none", "formation_energy_with_spin_orbit_eV_per_atom": -0.61, "band_gap_with_spin_orbit_eV": 1.31, "least_direct_gap_with_spin_orbit_eV": 1.43, "dimensions_of_bonding": 2, "is_polar": true, "nearest_neighbours_Å": {"Rh–Br": 2.5, "Bi–Br": 2.84}, "neighbours": {"Bi": "6 Br (2 at 2.84 and 4 at 2.87 Å) [BiBr₆ octahedron, angles 79 to 96°]", "Rh": "6 Br (2 at 2.50 and 4 at 2.51 Å) [RhBr₆ octahedron, angles 87 to 94°]", "Br1": "1 Rh at 2.50 Å and 1 Bi at 2.84 Å (Rh–Br–Bi 94°)", "Br2": "1 Rh at 2.51 Å and 1 Bi at 2.87 Å (Rh–Br–Bi 93°)", "Br3": "1 Rh at 2.51 Å and 1 Bi at 2.87 Å (Rh–Br–Bi 93°)"}, "shortest_distances_of_other_pairs_Å": {"Bi–Rh": 3.92}, "lowest_mixture_of_other_formulas": [{"formula": "BiBr3", "space_group": "C2/m", "share_of_atoms": 0.5, "formation_energy_eV_per_atom": -0.814, "structure_is_from": "the Materials Project"}, {"formula": "RhBr3", "space_group": "C2/m", "share_of_atoms": 0.5, "formation_energy_eV_per_atom": -0.563, "structure_is_from": "the Materials Project"}], "energy_above_that_mixture_meV_per_atom": 32}, "notes_on_the_results": {"notes": ["The strongest bonds, judged by their lengths, form layers, and the shortest contact between those is Br–Br at 3.71 Å.", "The formation energy is relative to rhombohedral Bi, fcc Rh and solid Br₂.", "No moments survive from a start with parallel spins.", "The band gap is indirect, from the zone-boundary point k = (0, 0, 0.5) to the zone-boundary point k = (0, 1, 0.5). The least direct gap lies at a point near k = (0.01, 0.73, 0.49). Here k is in the reciprocal axes of the conventional cell."]}, "run_times": {"relaxation_and_ground_state": ["The learned potential PET-MAD, first guess at the structure, which DFT may not use (8 atoms): 11 s on 4 vCPUs (AMD EPYC).", "r²SCAN+rVV10 single point, 2 runs (8 atoms): 7 s (3×3×3 k-mesh) and 28 s (36 k-points, spin-polarised) on 4 vCPUs (Intel Xeon).", "r²SCAN+rVV10 relaxation (8 atoms, 36 k-points, 6 steps): 18 s on 4 vCPUs (Intel Xeon).", "r²SCAN+rVV10 relaxation (8 atoms, 180 k-points, 4 steps): 18 s on 16 vCPUs (Intel Xeon).", "r²SCAN+rVV10 single point with band energies, 2 runs (8 atoms, 36 k-points): 8 s (bands at 99 k-points) and 16 s (bands at 76 k-points) on 16 vCPUs (Intel Xeon).", "r²SCAN+rVV10 single point with band energies (8 atoms, 36 k-points, bands at 17 k-points): 11 s on 4 vCPUs (Intel Xeon).", "r²SCAN+rVV10+SOC single point with band energies (8 atoms, 3×3×3 k-mesh, bands at 12 k-points): 10 s on 16 vCPUs (Intel Xeon).", "Together these used 19 vCPU-minutes."]}}